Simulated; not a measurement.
{"formula": "Al2SbAs", "space_group": "P-4m2", "property": "a dopant's or impurity's charge states, levels and formation energy", "of": {"defect": "Ag on Al's site"}, "series": ["Guests on Al's site in Al2SbAs (P-4m2)", "Ag on Al's site in different crystals"], "results": {"r²SCAN+rVV10": {"method": {"name": "r²SCAN+rVV10 supercell at one k-point, searched from several starting structures in PBEsol, corrected for its size, and set against HSE06's band edges, with the energies of the states that are stable or nearly so from a larger supercell of 96 atoms at four k-points", "program": "VASP 6.6.1 for the supercells and the alignment of the band edges, and our DFT code for the host's permittivities, gap in HSE06 and competing phases, with our own scripts for the search, the relaxations and the size correction", "known_error": "As it's run here, against 33 measured levels of 4d and 5d metals on a site (21 in Si or Ge), this method was 0.18 eV off on average, or 14% of the gap (35% at worst), and mostly too high, where guessing mid-gap is 26% off. Any that it didn't find in the gap (5) count as at its edge. That passed our mark. The tests of the method as it's run here weren't blind: the calculation, and our rules for which values count, were refined after results on those cases had been seen, though nothing was fitted to them. Formation energies were checked only for 8 interstitial 3d metals in Si, and were 0.43 eV (16%) from measured ones on average, and mostly too low.", "formation_energies": "They are VASP's, all raised by 0.05 eV, which is our DFT code's difference from it on single points at a charge of −1, each with its own elements. That is because VASP's PAW files here are lighter."}, "values": {"host_band_gap_in_HSE06_eV": 1.33, "stable_charges": [0, -1, -2], "further_charges_may_be_stable": true, "transition_levels": [{"charges": "0/-1", "above_valence_band_eV": null, "below_conduction_band_eV": null}, {"charges": "-1/-2", "above_valence_band_eV": 1.09, "below_conduction_band_eV": 0.24}], "formation_energy_with_fermi_level_at_valence_band_top_eV": {"0": null, "-1": 2.36, "-2": 3.45}, "formation_energy_with_fermi_level_in_mid_gap_eV": 1.7, "growth_for_these_energies": {"favours_the_defect": "most", "chemical_potentials_from_elements_at_0_K_eV": {"Ag": 0.0, "Al": -0.48}, "in_equilibrium_with": ["the phases into which the crystal would decompose, in its place", "elemental Ag", "elemental Sb", "solid AlSb from the Materials Project"]}, "unpaired_electrons": {"0": 0, "-1": 1, "-2": 0}, "capture_of_a_carrier": {"check_of_the_relaxation_energy": {"method": "r²SCAN+rVV10 in VASP, on its own structures, corrected for each cell's size", "in_the_first_supercell_at_one_k_point_eV": 0.12, "in_96_atoms_with_four_k_points_eV": 0.13}, "charge_before": -2, "captures": "hole", "zero_phonon_line_eV": 1.09, "relaxation_energy_eV": 0.12, "mean_phonon_energy_meV": 35, "huang_rhys_factor": 3.4, "classical_barrier_to_nonradiative_capture_eV": 1.93, "emission_peak_if_radiative_eV": 0.97, "emission_width_at_300_K_eV": 0.2}}, "bader_charges": {"method": "Bader's partition of r²SCAN+rVV10's density in our DFT code, on VASP's structures and spins, in units of e. They are usually much smaller than formal charges.", "by_the_cell's_charge": {"0": {"guest": -0.01, "atom_that_it_replaces": 1.99, "nearest_neighbours": [{"element": "Sb", "count": 2, "mean_charge": -1.24, "in_the_perfect_crystal": -1.91}, {"element": "As", "count": 2, "mean_charge": -1.8, "in_the_perfect_crystal": -2.06}]}, "−1": {"guest": -0.01, "atom_that_it_replaces": 1.99, "nearest_neighbours": [{"element": "Sb", "count": 2, "mean_charge": -1.45, "in_the_perfect_crystal": -1.91}, {"element": "As", "count": 2, "mean_charge": -1.83, "in_the_perfect_crystal": -2.06}]}, "−2": {"guest": -0.02, "atom_that_it_replaces": 1.99, "nearest_neighbours": [{"element": "Sb", "count": 2, "mean_charge": -1.68, "in_the_perfect_crystal": -1.91}, {"element": "As", "count": 2, "mean_charge": -1.85, "in_the_perfect_crystal": -2.06}]}}}, "second_code": {"method": "Our DFT code repeated the stable states in r²SCAN+rVV10 as single points on VASP's structures and spins, with its own PAW files and its own energies of the elements. It then searched each for a lower electronic state, with the spin free and the atoms held. The structures, the band edges, any change in a larger supercell and any hydrogen-like estimate are taken from the first calculation, so those aren't checked.", "levels_above_valence_band": {"(−1/−2)": {"VASP_eV": 1.09, "dft_eV": 1.08, "difference_as_percent_of_the_gap": -0.5}}, "formation_energy_from_the_elements_in_mid_gap": {"VASP_eV": 2.13, "dft_eV": 2.18, "difference_as_percent": 2.3}, "search_by_charge": {"0": "It found no state more than 0.05 eV lower.", "−1": "It found no state more than 0.05 eV lower.", "−2": "It found no state more than 0.05 eV lower."}}, "g0w0": {"method": "Our DFT code ran G₀W₀ from r²SCAN, without spin–orbit coupling, on the host's own cell, with a k-mesh of 4×4×3, and on the defect's closed shells, with the supercell's 48 sites and one k-point. A closed shell's quasiparticle gives the level with the atoms held, and our own code corrects that for the cell's size, taking its charge as a point. VASP's energy of the relaxation that follows is added where an electron leaves, and subtracted where one arrives. A level that takes several electrons at once is the mean of its steps. These levels weren't converged in the cell's size or checked against measurements, and a d or f level can depend strongly on the functional from which G₀W₀ starts.", "host's_gap_eV": 1.6, "levels": {"(−1/−2)": {"r²SCAN+rVV10's_level_as_percent_of_HSE06's_gap": 82, "G₀W₀'s_level_above_its_valence_band_eV": 1.12, "as_percent_of_its_gap": 70, "steps": [{"from_charge": -2, "to_charge": -1, "G₀W₀'s_level_with_the_atoms_held_eV": 1.17, "r²SCAN+rVV10's_relaxation_energy_eV": 0.12, "change_in_a_larger_supercell_eV": -0.17}]}}}}, "HSE06": {"method": {"name": "HSE06 supercell at one k-point, with the atoms relaxed from where r²SCAN+rVV10 left them after a search in PBEsol, and corrected for its size, with r²SCAN+rVV10's changes of energy in a larger supercell of 96 atoms at four k-points", "program": "Our DFT code, after the semilocal runs in VASP 6.6.1, with our own scripts for the search, the relaxations and the size correction", "known_error": "As it's run here, against 33 measured levels of 4d and 5d metals on a site (21 in Si or Ge), this method was 0.12 eV off on average, or 10% of the gap (32% at worst), and mostly too high, where guessing mid-gap is 26% off. Any that it didn't find in the gap (6) count as at its edge. That passed our mark. The tests of the method as it's run here weren't blind: the calculation, and our rules for which values count, were refined after results on those cases had been seen, though nothing was fitted to them."}, "values": {"host_band_gap_eV": 1.34, "stable_charges": [0, -1, -2], "transition_levels": [{"charges": "0/-1", "above_valence_band_eV": 0.52, "below_conduction_band_eV": 0.82, "doubt": "One of its states may have a widely spread carrier, so it is less sure"}, {"charges": "-1/-2", "above_valence_band_eV": 0.97, "below_conduction_band_eV": 0.37}]}}, "DD-RSH-CAM": {"method": {"name": "DD-RSH-CAM supercell at one k-point, with the atoms relaxed from where r²SCAN+rVV10 left them after a search in PBEsol, and corrected for its size, with r²SCAN+rVV10's changes of energy in a larger supercell of 96 atoms at four k-points", "program": "Our DFT code, after the semilocal runs in VASP 6.6.1, with our own scripts for the search, the relaxations and the size correction", "known_error": "As it's run here, against 31 measured levels of 4d and 5d metals on a site (21 in Si or Ge), this method was 0.17 eV off on average, or 13% of the gap (32% at worst), and mostly too high, where guessing mid-gap is 25% off. Any that it didn't find in the gap (6) count as at its edge. That passed our mark. It gave no value for 2 more. The tests of the method as it's run here weren't blind: the calculation, and our rules for which values count, were refined after results on those cases had been seen, though nothing was fitted to them."}, "values": {"host_band_gap_eV": 1.42, "stable_charges": [0, -1, -2], "transition_levels": [{"charges": "0/-1", "above_valence_band_eV": 0.57, "below_conduction_band_eV": 0.85, "doubt": "One of its states may have a widely spread carrier, so it is less sure"}, {"charges": "-1/-2", "above_valence_band_eV": 1.02, "below_conduction_band_eV": 0.41}]}}}, "agreement": "The functionals r²SCAN+rVV10, HSE06 and DD-RSH-CAM agree that this defect can turn negative (an acceptor level), and that it is stable at a charge of 0, −1 and −2. A level counts here however deep it is, and needn't dope the crystal. Further charges may be stable in r²SCAN+rVV10. Of the levels that can be compared, (−1/−2) differs most: r²SCAN+rVV10, HSE06 and DD-RSH-CAM put it 82%, 72% and 72% of the way up their gaps, and differ by 10% of the gap. Levels that aren't settled in r²SCAN+rVV10 are left out of this comparison, and may differ more. These results aren't independent: the hybrids start from r²SCAN+rVV10's structures and spins, or from each other's, and try no other charge, and r²SCAN+rVV10 takes HSE06's band edges.", "formation_energy_from_the_elements_in_mid_gap": {"about": "The guest comes from its element at 0 K, and any atom that it replaces returns to its own, so no compound limits their chemical potentials. The Fermi level is in the middle of HSE06's gap, and each method has its own lowest charge there. The elements have r²SCAN's structures and magnetic orders in each method, but for weak moments and moves worth under 0.05 eV, and any change that r²SCAN found in a larger supercell is added in each. Unless it's noted otherwise, the r²SCAN and rev-vdW-DF2 values are VASP's, shifted by our DFT code's difference from it on single points in r²SCAN. The HSE06 value comes from the same code and supercells as its levels, with no dispersion forces. The rev-vdW-DF2 value comes from single points in VASP on r²SCAN's structures and spins, at each charge within 0.5 eV of the lowest in r²SCAN. HSE06's and rev-vdW-DF2's formation energies haven't been checked against measurements.", "r²SCAN+rVV10": {"program": "VASP, shifted towards our DFT code", "charge": -1, "energy_eV": 2.18}, "HSE06": {"program": "our DFT code", "charge": -1, "energy_eV": 2.13, "by_charge_with_fermi_level_at_valence_band_top_eV": {"0": 2.27, "−1": 2.8, "−2": 3.77}}, "rev-vdW-DF2": {"program": "VASP, shifted towards our DFT code", "charge": -1, "energy_eV": 2.05}, "agreement": {"on_the_sign": "they agree", "spread_eV": 0.13, "spread_as_percent_of_the_mean_size": 6}}, "explaining_quantities": {"about": "These are for the first supercell, and the charges that came out stable, except those whose energy is only an estimate. Each functional relaxes from the last one's structure, and stops once it's predicted to gain under 8 meV more (16 in r²SCAN, after its first step), so distances may be a few hundredths of an Å off its own minimum, or still the last one's. One k-point can split bonds that should be equal, by as much as 6% for a soft centre in a narrow gap, and so a splitting of that size doesn't show a real distortion. A guest's move off its site may be false too. Orbitals are Kohn–Sham ones at the supercell's one k-point, which misses the band edges, and count from that functional's own valence-band top with no correction for the cell's charge, so they aren't transition levels. The nearest atoms needn't all be bonded.", "host_band_edges_on_r²SCAN+rVV10's_structure_with_the_mean_potentials_aligned": {"r²SCAN+rVV10": {"valence_band_top_eV": 0.0, "conduction_band_bottom_eV": 1.02}, "HSE06": {"valence_band_top_eV": -0.25, "conduction_band_bottom_eV": 1.08}}, "host_static_permittivity_in_r²SCAN_principal_values": [11.1, 11.1, 11.2], "r²SCAN+rVV10": {"moments_and_shares": "within VASP's atomic spheres", "nearest_atoms_of_the_replaced_atom_Å": {"As": [2.49, 2.5], "Sb": [2.63, 2.63]}, "by_charge": {"0": {"is_settled": false, "nearest_atoms_Å": {"As": [2.55, 2.57], "Sb": [2.71, 2.71]}, "guest_off_its_site_Å": 0.13, "largest_move_of_a_host_atom_Å": 0.17, "the_cell's_moment_μB": 0, "highest_filled_orbital": {"eV": -0.2, "percent_on_the_guest": 13}, "lowest_empty_orbital": {"eV": 0.27, "percent_on_the_guest": 18}}, "-1": {"nearest_atoms_Å": {"As": [2.56, 2.56], "Sb": [2.72, 2.72]}, "guest_off_its_site_Å": 0.13, "largest_move_of_a_host_atom_Å": 0.14, "the_cell's_moment_μB": 1, "moment_on_the_guest_μB": 0.09, "highest_filled_orbital": {"eV": 0.22, "percent_on_the_guest": 20}, "lowest_empty_orbital": {"eV": 0.66, "percent_on_the_guest": 20}}, "-2": {"nearest_atoms_Å": {"As": [2.55, 2.56], "Sb": [2.7, 2.71]}, "guest_off_its_site_Å": 0.13, "largest_move_of_a_host_atom_Å": 0.14, "the_cell's_moment_μB": 0, "highest_filled_orbital": {"eV": 0.61, "percent_on_the_guest": 22}, "lowest_empty_orbital": {"eV": 1.6, "percent_on_the_guest": 2}}}}, "HSE06": {"moments_and_shares": "Hirshfeld's and Voronoi's, in our DFT code", "nearest_atoms_of_the_replaced_atom_Å": {"As": [2.5, 2.5], "Sb": [2.62, 2.62]}, "by_charge": {"0": {"nearest_atoms_Å": {"As": [2.56, 2.57], "Sb": [2.72, 2.72]}, "guest_off_its_site_Å": 0.14, "largest_move_of_a_host_atom_Å": 0.19, "the_cell's_moment_μB": 0, "highest_filled_orbital": {"eV": -0.24, "percent_on_the_guest": 7}, "lowest_empty_orbital": {"eV": 0.59, "percent_on_the_guest": 12}}, "-1": {"nearest_atoms_Å": {"As": [2.56, 2.57], "Sb": [2.72, 2.72]}, "guest_off_its_site_Å": 0.14, "largest_move_of_a_host_atom_Å": 0.14, "the_cell's_moment_μB": 1, "moment_on_the_guest_μB": 0.12, "highest_filled_orbital": {"eV": 0.19, "percent_on_the_guest": 12}, "lowest_empty_orbital": {"eV": 0.96, "percent_on_the_guest": 13}}, "-2": {"nearest_atoms_Å": {"As": [2.56, 2.56], "Sb": [2.7, 2.7]}, "guest_off_its_site_Å": 0.14, "largest_move_of_a_host_atom_Å": 0.14, "the_cell's_moment_μB": 0, "highest_filled_orbital": {"eV": 0.55, "percent_on_the_guest": 13}, "lowest_empty_orbital": {"eV": 1.94, "percent_on_the_guest": 1}}}}, "DD-RSH-CAM": {"moments_and_shares": "Hirshfeld's and Voronoi's, in our DFT code", "nearest_atoms_of_the_replaced_atom_Å": {"As": [2.5, 2.5], "Sb": [2.62, 2.62]}, "by_charge": {"0": {"nearest_atoms_Å": {"As": [2.57, 2.58], "Sb": [2.74, 2.74]}, "guest_off_its_site_Å": 0.14, "largest_move_of_a_host_atom_Å": 0.19, "the_cell's_moment_μB": 0, "highest_filled_orbital": {"eV": -0.25, "percent_on_the_guest": 6}, "lowest_empty_orbital": {"eV": 0.7, "percent_on_the_guest": 10}}, "-1": {"nearest_atoms_Å": {"As": [2.57, 2.58], "Sb": [2.73, 2.73]}, "guest_off_its_site_Å": 0.14, "largest_move_of_a_host_atom_Å": 0.15, "the_cell's_moment_μB": 1, "moment_on_the_guest_μB": 0.11, "highest_filled_orbital": {"eV": 0.18, "percent_on_the_guest": 10}, "lowest_empty_orbital": {"eV": 1.06, "percent_on_the_guest": 12}}, "-2": {"nearest_atoms_Å": {"As": [2.57, 2.57], "Sb": [2.71, 2.71]}, "guest_off_its_site_Å": 0.15, "largest_move_of_a_host_atom_Å": 0.15, "the_cell's_moment_μB": 0, "highest_filled_orbital": {"eV": 0.54, "percent_on_the_guest": 12}, "lowest_empty_orbital": {"eV": 2.01, "percent_on_the_guest": 1}}}}}, "structure": {"host": {"relaxed_in": "r²SCAN+rVV10", "relaxed_by": "our DFT code", "cell": {"a": 4.179, "c": 5.918}, "sites": [["Al", "2g", 0, 0.5, 0.2691], ["Sb", "1a", 0, 0, 0], ["As", "1c", 0.5, 0.5, 0.5]], "starting_structure": "an ordered model of a disordered alloy, made by putting other elements into a structure from the Materials Project or the Crystallography Open Database and relaxing it with the learned potential PET-OMat"}, "defect_in_r²SCAN+rVV10": {"supercell_vectors_Å": [[-4.179, -8.358, -5.918], [4.179, -8.358, 5.918], [-8.358, 4.179, 5.918]], "the_16_nearest_atoms_from_the_guest_by_charge_Å": {"0, not settled": [["As", 2.19, 0.01, 1.3], ["As", -2.23, -0.01, 1.27], ["Sb", -0.04, -1.99, -1.85], ["Sb", -0.01, 1.98, -1.86], ["Al", 2.09, -2.05, 2.62], ["Al", 2.09, 2.06, 2.63], ["Al", -2.16, 2.03, 2.62], ["Al", -2.15, -2.05, 2.62], ["Al", -0.03, 4.03, -0.08], ["Al", -0.02, -4.04, -0.07], ["Al", 4.2, 0.01, -0.07], ["Al", -4.23, -0.01, -0.1], ["Al", 2.11, -2.07, -3.36], ["Al", 2.13, 2.07, -3.38], ["Al", -2.16, 2.06, -3.38], ["Al", -2.17, -2.1, -3.37]], "-1": [["As", 2.2, 0.01, 1.3], ["As", -2.22, 0.0, 1.28], ["Sb", -0.02, -2.03, -1.8], ["Sb", -0.01, 2.02, -1.81], ["Al", 2.12, -2.05, 2.61], ["Al", 2.12, 2.05, 2.62], ["Al", -2.14, -2.04, 2.61], ["Al", -2.15, 2.05, 2.61], ["Al", -0.02, 4.07, -0.12], ["Al", 0.0, -4.08, -0.12], ["Al", 4.2, 0.01, -0.07], ["Al", -4.22, -0.01, -0.1], ["Al", 2.09, -2.1, -3.34], ["Al", 2.09, 2.08, -3.35], ["Al", -2.11, 2.1, -3.36], ["Al", -2.12, -2.12, -3.35]], "-2": [["As", 2.21, -0.01, 1.29], ["As", -2.21, 0.0, 1.28], ["Sb", 0.0, 2.05, -1.76], ["Sb", -0.01, -2.06, -1.75], ["Al", -2.12, -2.05, 2.59], ["Al", 2.14, 2.04, 2.59], ["Al", -2.14, 2.05, 2.59], ["Al", 2.14, -2.06, 2.59], ["Al", 0.0, 4.1, -0.19], ["Al", 0.02, -4.12, -0.18], ["Al", -4.2, -0.02, -0.11], ["Al", 4.21, 0.0, -0.08], ["Al", 2.06, 2.1, -3.33], ["Al", 2.05, -2.13, -3.31], ["Al", -2.05, 2.12, -3.34], ["Al", -2.05, -2.15, -3.33]]}}}, "notes": {"on all the methods": ["Charges from +2 to −4 were calculated, in a supercell of 48 atoms whose images lie 11.1 Å apart. There, at one mean-value k-point, away from Γ, VASP relaxed 45 defect structures with PBEsol, and then, with r²SCAN+rVV10, the best at each charge that the defect held. A relaxation stops, often at its first step in the second functional, once it is predicted to gain under 4 meV more in the first or 8 meV in the second (16 after its first step), and that gain is counted. One that runs out of steps may have up to 50 meV left. The size correction (after Kumagai and Oba) uses a static permittivity of 11.1 to 11.2 by axis. Of the structures in PBEsol, 16 began from random distortions, at charges of +1, 0, −1 and −2. Where PBEsol left other forms near the best there, the lowest few were relaxed in r²SCAN+rVV10 too. That stage found no clearly lower state that is counted.", "Only the nearest neighbours are listed, so longer bonds may be left out.", "Every value leaves out spin–orbit coupling, which in r²SCAN+rVV10 narrows the host's gap by 0.17 eV (17%).", "The host was relaxed with its symmetry kept. On a coarser k-mesh that both codes took, VASP's gap with the supercell's PAW files differs from our DFT code's in HSE06 by +0.025 eV (+1.9%), and in DD-RSH-CAM by +0.101 eV (+7.2%). The conduction-band bottom is set by our DFT code's gap, so depths below it from VASP's cells would change by as much against VASP's own.", "DD-RSH-CAM's share of exact exchange comes from the electronic permittivity in r²SCAN, and wasn't made self-consistent. Fitted to the screening in the random-phase approximation on r²SCAN's bands, its inverse range is 1.17 Å⁻¹.", "The search can still miss a lower structure. In 91 settled defects of a random sample, twelve further random starting structures at each charge that they held lowered the least energy at some Fermi level by over 0.1 eV in 11, in r²SCAN's first supercell. The median of those falls was 0.4 eV (17% of the gap), and the largest 1.9 eV. Counting unstable charges too, 27 of 424 states fell by over 0.1 eV. This record's values include no such further random structures.", "To scale any error here, 0.1 eV is 7.5% of this crystal's gap in HSE06. The tests and other runs of ours that the methods' notes cite mostly used earlier builds of the programs."], "on r²SCAN+rVV10": ["Aligned by the mean electrostatic potential, HSE06's valence-band top lies 0.25 eV below r²SCAN+rVV10's, and its conduction-band bottom 0.06 eV above r²SCAN+rVV10's, whose gap is 1.02 eV with the supercell's settings. Unless it is said below, a deep level stays put while those edges move, so its depth changes by that edge's shift.", "With r²SCAN+rVV10, VASP also relaxed the states that are stable or nearly so in a larger supercell, of 96 atoms whose images lie 14.5 Å apart, and corrected them likewise. That changed their energies by +0.13 eV at 0, +0.14 eV at −1 and −0.03 eV at −2. In that cell they and the perfect crystal were last relaxed with four k-points in place of one, which by itself changed their energies by up to 0.07 eV, except that a state with a trapped or a widely spread carrier kept one, and takes that change from a state without it. The results include those changes, while the structures and the relaxation that follows a capture are the first cell's. Any other charge takes the change of the nearest one that was repeated. Counting from the valence-band top, the first cell alone gave (0/−1) at 0.10 eV; (−1/−2) at 1.26 eV. Not all of that is settled. A still larger cell might move (−1/−2) and the formation energy by up to as much again, either way.", "At a charge of 0 the hole has a wide orbital made of the band's own states, so that hole's energy is counted from the valence-band top, and moves with it from r²SCAN to HSE06. It isn't clear whether one of its orbitals shifts with a band edge from r²SCAN to HSE06, which leaves its acceptor level (between 0.11 and 0.62 eV above the valence-band top) unsettled.", "At a charge of −2, it has 2 As at 2.55 Å and 2 Sb at 2.71 Å, where Al had 2 As at 2.50 Å and 2 Sb at 2.63 Å. At a charge of −1, with one unpaired electron and 71% of the atoms' spin on two Sb and one Ag, it has 2 As at 2.56 Å and 2 Sb at 2.72 Å, where Al had 2 As at 2.50 Å and 2 Sb at 2.63 Å. At a charge of 0, it has 2 As at 2.56 Å and 2 Sb at 2.71 Å, where Al had 2 As at 2.50 Å and 2 Sb at 2.63 Å.", "These energies put the crystal 37 meV per atom above its competing phases of other formulas, so it is taken as level with them, which narrows the chemical potentials' range or fixes them.", "At a charge of −2 the defect can capture a hole from the valence-band top, which frees 1.09 eV. The atoms then move, by 1.6 amu^½ Å in mass-weighted distance, and give 0.12 eV to phonons, so the emission peaks at 0.97 eV. Of that relaxation, 0.02 eV is the correction for the cell's size, mostly for the ions' polarisation beyond it. The motion and its forces are only those within the cell. By the forces that set off that motion, the phonons' mean energy is 35 meV, and so the Huang–Rhys factor is 3.4. That makes the band 0.15 eV wide at half its height in the cold, and 0.20 eV at 300 K. The two states' parabolas cross 1.9 eV up, which is the classical barrier to capture without light. Any error in HSE06's gap passes into these energies. Stiff modes rule the phonons' mean energy, so the Huang–Rhys factor is a lower bound. This isn't the light of a transition within Ag's own d or f shells, which wasn't calculated. In our tests of an earlier version of this method in GaN, emission peaks were 0.15 to 0.9 eV too low, or 4 to 26% of its gap.", "Where Ag has a partly filled d or f shell, its levels are less sure, since r²SCAN misplaces such a shell. That near the conduction-band bottom, and at so high a charge, (−1/−2) may not lie in the gap at all, given the error of the correction for the cell's size.", "These further numbers aren't settled. A state at a charge of +1 isn't counted, since a carrier is too loosely held for this method to be trusted on its energy. If it is counted, then by r²SCAN+rVV10's own states, at +2, +1, 0, −1 and −2, (+1/0) lies 0.00 eV above the valence-band top. A carrier in a wide orbital is counted from its band edge there, and moves with it from r²SCAN to HSE06. The energy of a hole in a wide orbital depends on the cell. At its one k-point, the perfect crystal's highest filled level lies 0.31 eV below the valence-band top. At a charge of −1 the search for a trapped hole found one that is bound by 0.91 eV, but only 23% of it lies on its leading atom.", "These numbers aren't settled, and are only for information. With the Fermi level at the valence-band top, the formation energy came out at 3.08 eV at a charge of +2 and 2.25 eV at 0. Counted from the valence-band top, the runs put the level (0/−1) at 0.11 eV.", "The chemical potentials rest on energies at 0 K in r²SCAN+rVV10, by our DFT code, of the elements, the host and any competing phases, each relaxed within its symmetry and searched for lower magnetic states in small cells. Those phases were picked from lists of known and predicted crystals by earlier calculations and learned potentials' estimates, so one may have been missed. Unmeasured cells that seem to be only the host with a little of the guest weren't counted."], "on HSE06": ["Our DFT code then relaxed the perfect cell and six of the defect's structures in HSE06, on the same lattice but without dispersion forces. The perfect cell's atoms moved by up to 0.01 Å, which gained 0.01 eV, and the defect's structures were given the same moves beforehand. The valence-band top and the gap of 1.34 eV are HSE06's by our DFT code for the crystal's own cell, whose atoms were relaxed likewise, but on a k-mesh and with its symmetry kept. That widened the gap by 0.01 eV.", "At each structure's end our DFT code searched for a lower electronic state, with the net spin free. The atoms were held in that search, so it can miss a state that is lower only once they have moved. For the states that count it found none more than 0.03 eV lower.", "With r²SCAN+rVV10, VASP also relaxed the states that are stable or nearly so in a larger supercell, of 96 atoms whose images lie 14.5 Å apart, and corrected them likewise. That changed their energies by +0.13 eV at 0, +0.14 eV at −1 and −0.03 eV at −2. In that cell they and the perfect crystal were last relaxed with four k-points in place of one, which by itself changed their energies by up to 0.07 eV, except that a state with a trapped or a widely spread carrier kept one, and takes that change from a state without it. HSE06 wasn't run in that cell, and its energies at those charges are given the same changes. A still larger cell might move a level by up to as much again, either way. Any other charge takes the change of the nearest one that was repeated.", "As the Fermi level rises through the gap, the defect's charge goes from 0 to −1, then −2. (0/−1) lies 0.52 eV above the valence-band top and 0.82 eV below the conduction-band bottom. (−1/−2) lies 0.97 eV above the valence-band top and 0.37 eV below the conduction-band bottom. No positive state was found to be stable in the gap (though the crossing (+2/0) lies only 0.35 eV inside the valence band).", "Counting from the valence-band top, the study from r²SCAN+rVV10's energies, in HSE06's gap of 1.33 eV on r²SCAN's structure, has (0/−1) at 0.11 eV; (−1/−2) at 1.09 eV. Not all of that study's levels are settled.", "At a charge of −2, it has 2 As at 2.56 Å and 2 Sb at 2.70 Å, where Al had 2 As at 2.50 Å and 2 Sb at 2.62 Å. At a charge of −1, with one unpaired electron and 63% of the atoms' spin on two Sb and one Ag, it has 2 As at 2.56 Å and 2 Sb at 2.72 Å, where Al had 2 As at 2.50 Å and 2 Sb at 2.62 Å. At a charge of 0, it has 2 As at 2.56 Å and 2 Sb at 2.72 Å, where Al had 2 As at 2.50 Å and 2 Sb at 2.62 Å.", "The defect's own relaxation in HSE06 gained 0.02 eV at +2, 0.01 eV at 0, 0.01 eV at −1 and 0.01 eV at −2.", "The following capture's numbers are only for information, and aren't settled, since a carrier has a wide orbital, which so small a cell confines. At a charge of 0 the defect can capture an electron from the conduction-band bottom, which frees 0.82 eV. The atoms then move, by 1.7 amu^½ Å in mass-weighted distance, and give 0.15 eV to phonons, so the emission peaks at 0.67 eV. Of that relaxation, 0.03 eV is the correction for the cell's size, mostly for the ions' polarisation beyond it. The motion and its forces are only those within the cell. By the forces that set off that motion, the phonons' mean energy is 34 meV, and so the Huang–Rhys factor is 4.2. That makes the band 0.17 eV wide at half its height in the cold, and 0.22 eV at 300 K. The two states' parabolas cross 0.78 eV up, which is the classical barrier to capture without light. Any error in HSE06's gap passes into these energies.", "Where Ag has a partly filled d or f shell, its levels are less sure, since its starting structures and spins come from semilocal functionals, and a hybrid too can misplace such a shell.", "These further numbers aren't settled. A state at a charge of +1 isn't counted, since a carrier is held only weakly or loosely, and a distortion that wasn't calculated might trap it. If it is counted, then by HSE06's own states, at +2, +1, 0, −1 and −2, the uncounted state at a charge of +1 misses being stable by 0.20 eV. The energy of a hole in a wide orbital depends on the cell. At its one k-point, the perfect crystal's highest filled level lies 0.36 eV below the valence-band top, and the hole gains up to 0.11 eV by exchange with itself."], "on DD-RSH-CAM": ["Our DFT code then relaxed the perfect cell and six of the defect's structures in DD-RSH-CAM, on the same lattice but without dispersion forces. The perfect cell's atoms moved by up to 0.01 Å, which gained 0.00 eV, and the defect's structures were given the same moves beforehand. The valence-band top and the gap of 1.42 eV are DD-RSH-CAM's by our DFT code for the crystal's own cell, whose atoms were relaxed likewise, but on a k-mesh and with its symmetry kept. That widened the gap by 0.01 eV. DD-RSH-CAM's share of exact exchange falls from 100% at short range to 11% at long range, which is the inverse of the crystal's electronic permittivity, and is half way between at 0.4 Å.", "At each structure's end our DFT code searched for a lower electronic state, with the net spin free. The atoms were held in that search, so it can miss a state that is lower only once they have moved. For the states that count it found none more than 0.03 eV lower.", "With r²SCAN+rVV10, VASP also relaxed the states that are stable or nearly so in a larger supercell, of 96 atoms whose images lie 14.5 Å apart, and corrected them likewise. That changed their energies by +0.13 eV at 0, +0.14 eV at −1 and −0.03 eV at −2. In that cell they and the perfect crystal were last relaxed with four k-points in place of one, which by itself changed their energies by up to 0.07 eV, except that a state with a trapped or a widely spread carrier kept one, and takes that change from a state without it. DD-RSH-CAM wasn't run in that cell, and its energies at those charges are given the same changes. A still larger cell might move a level by up to as much again, either way. Any other charge takes the change of the nearest one that was repeated.", "As the Fermi level rises through the gap, the defect's charge goes from 0 to −1, then −2. (0/−1) lies 0.57 eV above the valence-band top and 0.85 eV below the conduction-band bottom. (−1/−2) lies 1.02 eV above the valence-band top and 0.41 eV below the conduction-band bottom. No positive state was found to be stable in the gap (though the crossing (+2/0) lies only 0.27 eV inside the valence band).", "Counting from the valence-band top, the study from r²SCAN+rVV10's energies, in HSE06's gap of 1.3 eV, has (0/−1) at 0.11 eV; (−1/−2) at 1.09 eV. That puts (0/−1) 1.22 eV and (−1/−2) 0.24 eV below HSE06's conduction-band bottom. Not all of that study's levels are settled.", "At a charge of −2, it has 2 As at 2.57 Å and 2 Sb at 2.71 Å, where Al had 2 As at 2.50 Å and 2 Sb at 2.62 Å. At a charge of −1, with one unpaired electron and 63% of the atoms' spin on two Sb and one Ag, it has 2 As at 2.57 Å and 2 Sb at 2.73 Å, where Al had 2 As at 2.50 Å and 2 Sb at 2.62 Å. At a charge of 0, it has 2 As at 2.57 Å and 2 Sb at 2.74 Å, where Al had 2 As at 2.50 Å and 2 Sb at 2.62 Å.", "The defect's own relaxation in DD-RSH-CAM gained 0.03 eV at +2, 0.01 eV at 0, 0.01 eV at −1 and 0.01 eV at −2.", "The following capture's numbers are only for information, and aren't settled, since a carrier has a wide orbital, which so small a cell confines. At a charge of 0 the defect can capture an electron from the conduction-band bottom, which frees 0.85 eV. The atoms then move, by 1.7 amu^½ Å in mass-weighted distance, and give 0.15 eV to phonons, so the emission peaks at 0.71 eV. Of that relaxation, 0.03 eV is the correction for the cell's size, mostly for the ions' polarisation beyond it. The motion and its forces are only those within the cell. By the forces that set off that motion, the phonons' mean energy is 34 meV, and so the Huang–Rhys factor is 4.2. That makes the band 0.17 eV wide at half its height in the cold, and 0.22 eV at 300 K. The two states' parabolas cross 0.87 eV up, which is the classical barrier to capture without light. Any error in DD-RSH-CAM's gap passes into these energies.", "Where Ag has a partly filled d or f shell, its levels are less sure, since its starting structures and spins come from semilocal functionals, and a hybrid too can misplace such a shell.", "These further numbers aren't settled. A state at a charge of +1 isn't counted, since a carrier is held only weakly or loosely, and a distortion that wasn't calculated might trap it. If it is counted, then by DD-RSH-CAM's own states, at +2, +1, 0, −1 and −2, the uncounted state at a charge of +1 misses being stable by 0.35 eV. The energy of a hole in a wide orbital depends on the cell. At its one k-point, the perfect crystal's highest filled level lies 0.36 eV below the valence-band top, and the hole gains up to 0.18 eV by exchange with itself."]}, "run_times": ["HSE06 single point, with a search for lower states, in our DFT code, 2 runs (48 atoms): 163 to 367 s each on 8 vCPUs (AMD EPYC, Intel Xeon).", "HSE06 relaxation, with a search for lower states, in our DFT code, 7 runs (48 atoms): 83 to 667 s each on 8 vCPUs (AMD EPYC, Intel Xeon).", "HSE06 band edges of the host in our DFT code, 2 runs (4 atoms): 7 to 8 s each on 16 vCPUs (AMD EPYC).", "HSE06 relaxation of the host's own cell in our DFT code (4 atoms): 9 s on 8 vCPUs (AMD EPYC).", "DD-RSH-CAM single point, with a search for lower states, in our DFT code, 2 runs (48 atoms): 157 to 240 s each on 8 vCPUs (AMD EPYC).", "DD-RSH-CAM relaxation, with a search for lower states, in our DFT code, 7 runs (48 atoms): 157 to 3,113 s each on 8 vCPUs (AMD EPYC, Intel Xeon).", "DD-RSH-CAM band edges of the host in our DFT code, 2 runs (4 atoms): 8 to 14 s each on 16 vCPUs (AMD EPYC, Intel Xeon).", "DD-RSH-CAM relaxation of the host's own cell in our DFT code (4 atoms): 16 s on 8 vCPUs (Intel Xeon).", "HSE06 single point of a reference in our DFT code, 2 runs (1 atoms): 9 s each on 8 vCPUs (AMD EPYC).", "r²SCAN+rVV10 single point, with a search for lower states, in our DFT code, 4 runs (48 atoms): 50 to 103 s each on 8 vCPUs (AMD EPYC).", "r²SCAN+rVV10 single point of a reference in our DFT code, 2 runs (1 atoms): 4 s each on 8 vCPUs (AMD EPYC).", "G₀W₀ of the host in our DFT code (4 atoms): 16 s on 16 vCPUs (AMD EPYC).", "G₀W₀ of a doped supercell in our DFT code (48 atoms): 85 s on 16 vCPUs (Intel Xeon)."]}